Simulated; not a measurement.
{"formula": "Tb3CrSe6", "space_group": "Pnnm", "property": "refractive index and optical absorption", "method": {"name": "r²SCAN by independent particles, moved to HSE06's gap, without excitons, local fields, phonons or spin–orbit coupling", "program": "our DFT code", "known_error": "We have no test on magnets or with 4f electrons held in the core, and in our tests on 54 other crystals with direct gaps over 1.2 eV, it missed the refractive index measured below the gap by 3% on average."}, "notes": ["In a magnet one shift for all transitions is crude, and those within an ion's own shell, which colour many such crystals, are missing. The 4f electrons of Tb are held in the core, so every transition from or to them is missing, and the real crystal can absorb light below these onsets.", "HSE06 can open a false gap in a magnetic chalcogenide, pnictide or intermetallic compound of V, Cr, Fe, Co or Ni that is really a metal, or make a real gap far too wide: in one of our tests three times the measured one.", "The onsets share the error of HSE06's gap. In our tests on 44 magnetic insulators of 3d metals, HSE06 missed the measured gap, mostly an edge of absorption, by 0.7 eV on average, and was usually too wide.", "The remaining notes are on the crystal's structure and ground state.", "Tb is calculated as trivalent, with its 4f electrons held in the core, so their moment and levels are left out. Its PAW file is pslibrary's, regenerated with an added f projector that was set by agreement with VASP.", "r²SCAN can choose the wrong magnetic order, or give one to a crystal that really has none."], "caution": "Some of these results are doubtful; see the notes after them.", "structure": {"cell": {"a": 13.946, "b": 16.793, "c": 3.937}, "sites": [["Tb", "4g", 0.2435, 0.0974, 0], ["Tb", "4g", 0.3185, 0.8521, 0], ["Tb", "4g", 0.4501, 0.2778, 0], ["Cr", "2a", 0, 0, 0], ["Cr", "2c", 0, 0.5, 0], ["Se", "4g", 0.1043, 0.2459, 0], ["Se", "4g", 0.1199, 0.8908, 0], ["Se", "4g", 0.181, 0.4797, 0], ["Se", "4g", 0.1889, 0.7101, 0], ["Se", "4g", 0.4177, 0.5765, 0], ["Se", "4g", 0.478, 0.098, 0]], "relaxed_in": "r²SCAN", "starting_structure": "a measured one from the Crystallography Open Database"}, "values": {"refractive_index_at_long_wavelengths": 3.06, "electronic_permittivity": 9.34, "refractive_index_at_589_nm": 3.46, "refractive_index_at_589_nm_by_polarisation": {"along a": 3.35, "along b": 3.46, "along c": 3.58}, "birefringence_at_long_wavelengths": 0.082, "birefringence_at_589_nm": 0.23, "abbe_number": null, "onset_of_direct_absorption_at_1_per_μm_eV": 1.42, "onset_above_band_gap_eV": 0.63, "onset_of_direct_absorption_at_10_per_μm_eV": 2.16, "direct_absorption_at_589_nm_per_μm": 9.1, "efficiency_of_an_ideal_solar_cell_0.5_μm_thick_by_direct_absorption_percent": 15.3}, "ground_state": {"method": "r²SCAN", "program": "our DFT code", "energy_above_hull_meV_per_atom": 6, "magnetic_order_without_4f_moments": "ferromagnetic", "kind_of_order_is_decided_in_this_method": false}, "notes_on_the_results": {"notes": ["Every transition is moved up by 0.36 eV, which makes the least direct gap 0.90 eV, as in HSE06. The band gap in HSE06 is 0.79 eV, and without a phonon or the flip of a spin nothing is absorbed between the two.", "The transition across r²SCAN's least direct gap, at Γ, is forbidden or nearly so: its Kane energy 2|p|²/m is under 0.01 eV. The first transition at that point whose mean Kane energy is 1 eV or more lies 1.02 eV higher.", "Direct absorption that is under 1 per μm, but can still matter in a thick piece, begins at the least direct gap of 0.90 eV.", "Some polarisation reaches 1 per μm at 1.40 eV, and at 1.54 eV all of them do, a spread of 0.15 eV. By axis, it is first reached at 1.54 eV along a, 1.45 eV along b and 1.40 eV along c.", "Up to 8 eV, the mean ε₂, smoothed by 0.1 eV, has a peak of 11 at 5.5 eV.", "Light of 589 nm lies above the direct gap, so the index there is the real part of a complex one, which we haven't tested and which can change fast with the wavelength. The mean index rises by 0.0146 from 656 to 486 nm, for an Abbe number of 169.0, which doesn't count, since the crystal absorbs at or near those wavelengths.", "Sunlight (AM1.5G) offers 55.0 mA/cm² above the band gap of 0.79 eV, of which a film 500 nm thick on a mirror, with no reflection at its front, absorbs 33.5 by direct transitions. With only the radiative loss of a perfect absorber with that gap, a film's efficiency would be 15.3%.", "The remaining notes are on the crystal's structure and ground state.", "The magnetic order is undecided, since the lowest states are too close to rank with confidence.", "The gap depends on the order: in r²SCAN and on the same k-points, another state, with opposed spins and no net moment, has a gap that is 0.09 eV wider.", "Without a U, the gap in r²SCAN of a compound with moments on an open d shell can be several times too narrow."]}, "run_times": {"this_property": ["Our DFT code, HSE06 single point with band energies, 2 runs (40 atoms, 6 k-points, bands at 1 k-point, spin-polarised): 11 to 14 min each on 32 vCPUs (Intel Xeon).", "Our DFT code, PBEsol+U single point, 6 runs (40 atoms, 4 k-points, spin-polarised): 1.8 to 3.8 min each on 4 vCPUs (Intel Xeon), summing to 16 min.", "Our DFT code, PBEsol+U search for the lowest filling of the orbitals (40 atoms, 4 k-points, spin-polarised, light settings): 3.8 min on 4 vCPUs (Intel Xeon).", "Our DFT code, r²SCAN single point with independent-particle optics (40 atoms, 60 k-points, 30-point k-mesh for the optics, 542 bands, k·p interpolation between the k-points, spin-polarised): 7.4 min on 16 vCPUs (Intel Xeon).", "Our DFT code, r²SCAN single point with independent-particle optics (40 atoms, 60 k-points, 1 k-point for the optics, 138 empty bands, spin-polarised): 6.1 min on 16 vCPUs (AMD EPYC).", "Together these used 18 vCPU-hours."]}}